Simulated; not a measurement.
{"formula": "CsCrP2TeS6", "space_group": "C2", "property": "refractive index and optical absorption", "method": {"name": "r²SCAN+rVV10 by independent particles, moved to HSE06's gap, without excitons, local fields, phonons or spin–orbit coupling", "program": "dft", "known_error": "We have no test on magnets, and in our tests on 54 other crystals with direct gaps over 1.2 eV, it missed the refractive index measured below the gap by 3% on average."}, "notes": ["In a magnet one shift for all transitions is crude, and those within an ion's own shell, which colour many such crystals, are missing. If p, d or f levels of Te form a band edge, spin–orbit coupling mixes them, which can brighten a weak or forbidden transition, though not one that parity forbids, and can shrink the spread between polarisations.", "HSE06 can open a false gap in a magnetic chalcogenide, pnictide or intermetallic compound of V, Cr, Fe, Co or Ni that is really a metal, or make a real gap far too wide: in one of our tests three times the measured one.", "The onsets share the error of HSE06's gap. In our tests on 44 magnetic insulators of 3d metals, HSE06 missed the measured gap, mostly an edge of absorption, by 0.7 eV on average, and was usually too wide.", "The remaining notes are on the crystal's structure and ground state.", "Without a U, the gap in r²SCAN+rVV10 of a compound with moments on an open d shell can be several times too narrow.", "r²SCAN+rVV10 can choose the wrong magnetic order, or give one to a crystal that really has none."], "values": {"refractive_index_at_long_wavelengths": 2.31, "electronic_permittivity": 5.35, "refractive_index_at_589_nm": 2.47, "refractive_index_at_589_nm_by_polarisation": {"along c": 2.2, "along b": 2.59, "perpendicular to the bc plane": 2.61}, "birefringence_at_long_wavelengths": 0.297, "birefringence_at_589_nm": 0.411, "abbe_number": null, "onset_of_direct_absorption_at_1_per_μm_eV": 2.94, "onset_above_band_gap_eV": 0.3, "onset_of_direct_absorption_at_10_per_μm_eV": 3.22, "direct_absorption_at_589_nm_per_μm": 0, "efficiency_of_an_ideal_solar_cell_0.5_μm_thick_by_direct_absorption_percent": 4.9}, "structure": {"cell": {"a": 8.987, "b": 9.482, "c": 7.18, "beta": 96.65}, "sites": [["Cs", "2a", 0, 0, 0], ["Cr", "2b", 0, 0.6317, 0.5], ["P", "4c", 0.2103, 0.2809, 0.5776], ["Te", "2b", 0, 0.1108, 0.5], ["S", "4c", 0.1488, 0.6625, 0.2411], ["S", "4c", 0.1454, 0.4586, 0.7011], ["S", "4c", 0.1743, 0.8039, 0.6485]], "relaxed_in": "r²SCAN+rVV10", "starting_structure": "a calculated one from the Open Quantum Materials Database"}, "ground_state": {"method": "r²SCAN+rVV10", "program": "dft", "energy_above_hull_meV_per_atom": 47, "magnetic_order": "antiferromagnetic"}, "notes_on_the_results": {"notes": ["Every transition is moved up by 0.90 eV, which makes the least direct gap 2.74 eV, as in HSE06. The band gap in HSE06 is 2.64 eV, and without phonons nothing is absorbed between the two.", "The transition across r²SCAN+rVV10's least direct gap is forbidden or nearly so: its Kane energy 2|p|²/m is under 0.01 eV. The first transition at that point whose mean Kane energy is 1 eV or more lies 1.30 eV higher.", "Some polarisation reaches 1 per μm at 2.92 eV, and at 3.07 eV all of them do, a spread of 0.15 eV. The first polarisation lies along b and the last along c, 90° apart.", "Up to 10 eV, the mean ε₂, smoothed by 0.1 eV, has peaks of 6.0 at 4.2 eV, 5.4 at 5.9 eV, 5.4 at 7.7 eV and 5.5 at 8.5 eV.", "The mean index rises by 0.1557 from 656 to 486 nm, for an Abbe number of 9.5, which doesn't count, since the crystal absorbs at or near those wavelengths.", "Sunlight (AM1.5G) offers 4.6 mA/cm² above the band gap of 2.64 eV, of which a film 500 nm thick on a mirror, with no reflection at its front, absorbs 2.3 by direct transitions. With only the radiative loss of a perfect absorber with that gap, a film's efficiency would be 4.9%."]}, "run_times": {"this_property": ["HSE06 single point with band energies (22 atoms, 12 k-points, bands at 9 k-points, spin-polarised): 1.9 min on 16 vCPUs (Intel Xeon).", "r²SCAN+rVV10 single point with independent-particle optics (22 atoms, 72 k-points, 36-point k-mesh for the optics, 203 bands, k·p interpolation between the k-points, spin-polarised): 3.0 min on 16 vCPUs (Intel Xeon).", "r²SCAN+rVV10 single point with independent-particle optics (22 atoms, 72 k-points, 1 k-point for the optics, 50 empty bands, spin-polarised): 4.3 min on 16 vCPUs (Intel Xeon).", "Together these used 2.4 vCPU-hours."]}}